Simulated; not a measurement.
{"formula": "ThSiO4", "space_group": "I4_1/amd", "property": "band gap under pressure", "method": {"name": "r²SCAN, from cells of slightly less and more volume with the shape and atoms relaxed, at 0 K", "program": "dft", "known_error": "In our tests of r²SCAN on nine mostly stiff crystals without moments, the gap's dE/d ln V was on average 1.0 eV from the measured one and its dE/dP 7 meV per GPa, though a soft crystal's error per GPa can be many times that."}, "notes": ["The slopes leave out spin–orbit coupling, which can change them.", "The remaining notes are on the crystal's structure and ground state.", "The gap in r²SCAN is typically 20 to 30% too narrow, by our tests."], "values": {"gap_slope_with_pressure_meV_per_GPa": 20.5, "gap_slope_with_log_volume_eV": -3.55, "least_direct_gap_slope_with_log_volume_eV": -5.01, "hydrostatic_bulk_modulus_GPa": 173}, "structure": {"origin_choice": 2, "cell": {"a": 7.151, "c": 6.328}, "sites": [["Th", "4a", 0, 0.75, 0.125], ["Si", "4b", 0, 0.25, 0.375], ["O", "16h", 0, 0.0738, 0.2098]], "relaxed_in": "r²SCAN", "starting_structure": "a measured one from the Crystallography Open Database"}, "ground_state": {"method": "r²SCAN", "program": "dft", "energy_above_hull_meV_per_atom": 0, "band_gap_eV": 5.62, "band_gap_with_spin_orbit_eV": 5.64, "magnetic_order": "none"}, "notes_on_the_results": {"notes": ["With 2% less and more volume (steps of 0.02 in ln V), and the shape and atoms relaxed, the pressure changes by +3.66 and −3.26 GPa, which is a bulk modulus of 173 GPa. Each 1% of volume changes a by 0.42% and c by 0.16%.", "The r²SCAN gap changes by +70 meV when squeezed and by −72 meV when stretched, so dE/d ln V is −3.55 eV and dE/dP is 20.5 meV per GPa.", "The least direct gap changes by +101 meV when squeezed and by −100 meV when stretched, so its dE/d ln V is −5.01 eV and its dE/dP is 29.0 meV per GPa."]}, "run_times": {"this_property": ["r²SCAN relaxation in a fixed cell, 5 runs (12 atoms, 256 k-points): from 6 s (1 step) to 11 s (4 steps) on 16 vCPUs (AMD EPYC), summing to 40 s.", "r²SCAN single point with band energies, 3 runs (12 atoms, 4×4×4 k-mesh, bands at 38 k-points): 11 s each on 4 vCPUs (AMD EPYC), summing to 33 s.", "Together these used 13 vCPU-minutes."]}}